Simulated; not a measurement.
{"formula": "ZnSiO3", "space_group": "Ibam", "property": "dielectric response", "method": {"name": "r²SCAN perturbation theory, at 0 K", "program": "dft", "known_error": "In our tests against measurements, in r²SCAN, electronic permittivities of main-group and closed-shell compounds were typically 4% too high (65 crystals), and static ones under 20 were 4% off (85, mostly measured at room temperature)."}, "notes": ["The indices and the reflectance, at normal incidence, hold well below the gap and above the vibrations, and the polarisability is by Clausius and Mossotti's relation. A single permittivity is a mean over directions, and the single index and the reflectance follow from the mean electronic permittivity. The principal indices are listed lowest first, and the birefringence is their spread.", "Tensors have x along a and y in the plane of a and b, and a Born tensor is that of the atom at its site's listed position, with a row for each direction of the field. An element's sites are numbered in the structure's order.", "The listed frequencies are harmonic, at Γ and transverse, with each degenerate set given once. Stability away from Γ wasn't calculated.", "The remaining notes are on the crystal's structure and ground state.", "The gap in r²SCAN is typically 20 to 30% too narrow, by our tests."], "values": {"static_permittivity": 6.04, "electronic_permittivity": 2.8, "ionic_permittivity": 3.24, "refractive_index": 1.67, "principal_refractive_indices": [1.635, 1.665, 1.719], "birefringence": 0.084, "reflectance_below_the_gap": 0.063, "electronic_polarisability_Å3_per_formula_unit": 5.53, "static_permittivity_tensor": [[5.95, 0, 0], [0, 6.85, 0], [0, 0, 5.33]], "electronic_permittivity_tensor": [[2.77, 0, 0], [0, 2.67, 0], [0, 0, 2.95]], "born_charges_e": [{"site": "Zn", "mean": 2.05, "tensor": [[2.03, 0, 0.02], [0, 1.76, 0], [0.01, 0, 2.36]]}, {"site": "Si", "mean": 3.37, "tensor": [[3.39, 0.49, 0], [-0.09, 3.25, 0], [0, 0, 3.47]]}, {"site": "O1", "mean": -1.84, "tensor": [[-1.29, 0, 0], [0, -1.7, -0.96], [0, -0.93, -2.53]]}, {"site": "O2", "mean": -1.79, "tensor": [[-1.78, -0.82, 0], [-0.74, -1.94, 0], [0, 0, -1.66]]}, {"site": "O3", "mean": -1.79, "tensor": [[-2.35, -0.28, 0], [-0.48, -1.37, 0], [0, 0, -1.64]]}], "infrared_active_frequencies_cm-1": [86, 136, 138, 195, 209, 256, 273, 298, 331, 352, 425, 476, 486, 516, 529, 611, 866, 933, 985, 1037, 1038, 1082], "permittivity_that_each_adds": [0.0, 0.21, 0.0, 0.09, 0.76, 0.48, 0.13, 0.02, 0.03, 0.02, 0.05, 0.12, 0.02, 0.57, 0.0, 0.06, 0.16, 0.27, 0.0, 0.03, 0.17, 0.05], "other_optical_frequencies_cm-1": [51, 90, 91, 92, 94, 96, 127, 131, 232, 244, 247, 272, 282, 302, 303, 307, 334, 433, 465, 479, 480, 519, 525, 531, 541, 558, 628, 767, 779, 877, 933, 977, 1004, 1038, 1092], "highest_polar_longitudinal_frequency_cm-1": 1142}, "measured": ["Measured on ZnSiO3 (amorphous): refractive index 1.65 (at 589 nm)."], "structure": {"cell": {"a": 9.385, "b": 9.628, "c": 5.469}, "sites": [["Zn", "8g", 0, 0.1887, 0.25], ["Si", "8j", 0.2085, 0.4179, 0], ["O", "8f", 0.3345, 0, 0.25], ["O", "8j", 0.1189, 0.2742, 0], ["O", "8j", 0.12, 0.8962, 0]], "relaxed_in": "r²SCAN", "starting_structure": "a calculated one from the Materials Project"}, "ground_state": {"method": "r²SCAN", "program": "dft", "energy_above_hull_meV_per_atom": 39, "magnetic_order": "none"}, "notes_on_the_results": {"notes": ["Of the 3.24 that the ions add to the mean permittivity, 0.76 comes from the vibration at 209 cm⁻¹ (kinetic energy 59% O and 34% Zn), 0.57 from that at 516 cm⁻¹ (75% O and 15% Si) and 0.48 from that at 256 cm⁻¹ (45% O, 44% Zn and 11% Si). The lowest vibration that adds 0.1 or more is at 136 cm⁻¹ (74% O and 17% Zn), and adds 0.21. The polar vibrations' mean frequency, weighted by what each adds and taken over inverse squares, is 269 cm⁻¹.", "The lowest optical vibration's kinetic energy is 72% Zn and 25% O, and the highest one's 89% O and 10% Si.", "The structure's symmetry forbids piezoelectricity.", "The remaining notes are on the crystal's structure and ground state.", "Another structure of this formula, a measured one (COD 2106565) in space group C2/c, lies 11 meV per atom below the crystal."]}, "run_times": {"this_property": ["r²SCAN DFPT Γ-point phonons, permittivity and Born charges with their ground state (20 atoms, 45 k-points, further k-points of its own for the field's response): 27 s on 16 vCPUs (AMD EPYC)."]}}